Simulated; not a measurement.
{"material": "amorphous Ti₆₁Hf₃₁Pb₈ oxide", "nominal_atomic_percent": {"Hf": 10.62, "O": 65.75, "Pb": 2.74, "Ti": 20.89}, "how_its_cells_were_made": "The learned potential PET-MAD-S 1.6 cooled 6 melts of about 101 atoms (starting temperature 3700 to 4200 K) at 81 to 93 K/ps, with its pressure corrected to DFT's, to 45% of their starting temperature, and then to 300 K in a few ps. VASP, in r²SCAN+rVV10 without spin, then relaxed each glass's atoms and volume at 0 K. Springs kept the hot anions from pairing. So fast a quench leaves more disorder than a real glass has, and the composition may really crystallise or unmix.", "cell": "Number 2 of 6. One cell's values scatter about the glass's.", "atoms_in_the_cell": {"Hf": 10, "O": 65, "Pb": 3, "Ti": 21}, "structure": {"method": "A learned potential's quench, last relaxed in r²SCAN+rVV10 by our DFT code.", "cubic_cell_side_angstrom": 10.617, "positions_angstrom": {"Hf": [[7.84, 5.35, 5.22], [7.89, 5.65, 1.93], [10.14, 9.62, 8.92], [5.37, 3.69, 6.55], [8.48, 1.86, 10.35], [2.13, 9.2, 1.22], [0.28, 7.05, 3.02], [3.05, 4.74, 8.77], [0.11, 4.57, 0.29], [3.03, 5.46, 1.52]], "O": [[0.78, 4.86, 4.88], [0.8, 5.2, 2.18], [3.46, 9.46, 2.69], [8.58, 8.65, 7.87], [9.21, 4.08, 1.7], [1.35, 2.97, 1.01], [5.49, 8.41, 6.29], [1.35, 10.55, 5.82], [3.64, 9.24, 7.93], [4.35, 10.52, 5.23], [3.18, 2.12, 4.19], [8.38, 0.65, 8.79], [3.16, 4.96, 3.63], [0.25, 7.68, 4.93], [4.68, 3.48, 8.43], [0.36, 8.48, 7.47], [5.24, 2.19, 10.48], [4.72, 6.42, 2.11], [6.87, 10.19, 6.86], [1.32, 5.17, 7.8], [1.89, 5.35, 10.39], [0.71, 0.64, 8.57], [6.7, 5.72, 8.39], [3.38, 4.22, 6.26], [6.32, 8.83, 3.53], [9.36, 5.84, 6.68], [8.96, 9.51, 5.36], [6.89, 0.53, 4.29], [5.49, 3.31, 4.48], [4.35, 5.19, 10.42], [2.07, 7.26, 2.05], [0.38, 9.09, 2.5], [6.72, 5.71, 3.54], [10.24, 2.81, 10.0], [8.43, 9.2, 10.25], [3.97, 6.38, 7.91], [8.54, 9.96, 2.37], [7.31, 1.48, 1.33], [4.24, 7.44, 4.28], [5.73, 5.69, 5.86], [5.71, 1.69, 6.43], [5.11, 1.14, 2.61], [9.62, 3.46, 7.65], [2.4, 2.66, 9.31], [0.49, 8.86, 10.49], [7.37, 3.92, 6.67], [9.26, 5.83, 3.67], [5.94, 8.27, 8.94], [5.8, 9.48, 1.23], [1.17, 2.76, 6.26], [3.74, 3.33, 1.76], [5.51, 0.16, 8.93], [7.57, 3.58, 9.57], [9.35, 7.24, 1.61], [10.05, 0.55, 0.3], [1.77, 0.66, 1.56], [0.94, 2.75, 3.46], [6.51, 4.16, 1.33], [3.47, 1.12, 7.44], [8.91, 3.53, 4.6], [6.98, 6.36, 0.32], [7.78, 7.39, 5.59], [9.5, 5.5, 9.62], [3.16, 0.18, 10.15], [3.63, 8.23, 0.25]], "Pb": [[2.37, 8.36, 6.07], [10.3, 0.14, 3.97], [8.18, 1.68, 6.34]], "Ti": [[9.61, 7.94, 6.28], [10.2, 4.05, 3.47], [4.79, 8.34, 2.45], [3.98, 1.67, 9.23], [2.4, 2.15, 2.41], [4.92, 10.4, 6.9], [7.03, 9.08, 5.24], [5.53, 2.61, 1.51], [1.67, 1.16, 7.04], [5.56, 6.97, 7.46], [0.2, 4.46, 6.69], [8.47, 4.75, 8.35], [2.37, 3.7, 4.88], [1.01, 1.55, 10.47], [6.75, 10.54, 2.39], [9.49, 9.05, 1.11], [5.17, 1.47, 4.49], [4.8, 5.85, 4.04], [4.35, 9.31, 9.58], [6.16, 4.99, 10.17], [7.23, 9.62, 8.71]]}}, "density": {"method": "The volume that VASP's r²SCAN+rVV10 gave after the learned potential's quench.", "known_error": "It was 4% from the measured density (root mean square) in 45 oxide glasses and dense films.", "g_per_cm3": 6.18}, "thermal_conductivity": {"method": "Calculated by the harmonic theory of Allen and Feldman, in r²SCAN+rVV10 without spin, by our plane-wave PAW DFT code. That relaxed the cell's atoms again at its volume, to 0.003 eV/Å, and found its force constants by perturbation theory, at 500 eV and Γ. They were interpolated to 4×4×4 wavevectors, with the long-ranged forces of the Born charges. A mode's diffusivity sums its couplings to the others by the heat flux, and we gave that sum's delta function a Gaussian's standard deviation of 1.2 meV, which is four spacings of the lower half of the modes. The modes have Bose–Einstein statistics, and the structure is frozen at every temperature. Anharmonicity, the long free paths of sound waves, any electrons' heat and a film's interfaces are left out.", "known_error": "It usually reads low, and it failed its check on films. For about 55 bulk oxide glasses at room temperature, it gave a median 0.8 of the measured value, and 0.65 to 1.1 for eight in ten. About a quarter of those were measured as diffusivities, which we multiplied by our own heat capacities. For 19 oxide and nitride films the median was 0.8 too, but that range was 0.5 to 1.6, and it predicted the changes between one laboratory's films no better than assuming none. In–Zn and In–Ga–Zn oxides read 0.45 to 0.75, and no oxide of Hf or Zr could be checked. Other temperatures are nearly unchecked, and the cold values can be much lower still, as Si₃N₄'s was at 100 K.", "at_300_k_w_per_m_k": 0.88, "along_x_y_and_z_at_300_k_w_per_m_k": [0.897, 0.784, 0.957], "by_temperature_w_per_m_k": {"100 K": 0.383, "150 K": 0.562, "200 K": 0.701, "250 K": 0.805, "300 K": 0.88, "400 K": 0.975, "500 K": 1.03, "600 K": 1.06}}, "dielectric_response": {"method": "Perturbation theory in r²SCAN+rVV10 by our DFT code, on a shifted 2×2×2 mesh, with the ions' part from the harmonic modes at Γ. One soft mode can dominate that part in a cell.", "known_error": "These weren't themselves checked against measurements. In 356 oxide cells both constants were a median 2% above those of a method in VASP, whose static constant erred by about 25% against measured oxides. That one was 1.6 to 1.8 times too high for five of nine films with much La or Zr, and only 0.4 to 0.6 of the four highest measured constants, those of Nb₂O₅, SrTa₂O₆, LaLuO₃ and a bismuth borate.", "electronic_dielectric_constant": 5.11, "static_dielectric_constant": 30.3, "mean_born_charges_e": {"Hf": 5.24, "O": -2.57, "Pb": 3.48, "Ti": 4.95}}, "run_times": ["r²SCAN+rVV10 relaxation, perturbation theory with a field and Allen–Feldman sums in our DFT code (99 atoms): 644 s on 16 vCPUs (AMD EPYC)."]}